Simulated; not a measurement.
{"formula": "Cu2NbSe4", "space_group": "P-42m", "property": "band gap", "method": {"name": "HSE06, without phonons or spin–orbit coupling", "program": "dft", "known_error": "In our tests HSE06 left no gap in two magnets that are measured to have one of about 1 eV or more."}, "notes": ["The calculation keeps the crystal's symmetry, so it could miss a gap that needs orbitals or charges to order, or atoms to pair."], "caution": "Some of these results are doubtful; see the notes after them.", "structure": {"cell": {"a": 5.704, "c": 5.141}, "sites": [["Cu", "2e", 0.5, 0, 0], ["Nb", "1a", 0, 0, 0], ["Se", "4n", 0.253, 0.253, 0.2557]], "relaxed_in": "r²SCAN+rVV10", "starting_structure": "a calculated one from the Alexandria database"}, "values": {"band_gap_eV": 0.0, "sizes_of_the_largest_moments_within_atomic_spheres_μB": {"Se": 0.13, "Cu": 0.12}}, "ground_state": {"method": "r²SCAN+rVV10", "program": "dft", "energy_above_hull_meV_per_atom": 99, "band_gap_eV": 0.0, "magnetic_order": "ferromagnetic", "kind_of_order_is_decided_in_this_method": false}, "notes_on_the_results": {"notes": ["It isn't counted as a half-metal in HSE06: the majority spin has a gap of 2.15 eV, but the Fermi level lies at or beyond its lower edge.", "HSE06's run for the gap ends with other moments than the ground state's: the net moment per formula unit goes from 0.66 to 1.00 μB.", "The remaining notes are on the crystal's structure and ground state.", "The magnetic order is undecided, since a rougher run with opposed spins, which are slight within the atomic spheres, ended near or below parallel spins and wasn't followed up. DFT often gives a metal weak moments that the real one lacks, so this one's may not be real."]}, "run_times": {"this_property": ["HSE06 single point with band energies (7 atoms, 108 k-points, bands at 8 k-points, spin-polarised): 67 s on 16 vCPUs (Intel Xeon).", "PBEsol+U single point (7 atoms, 3×3×3 k-mesh, spin-polarised): 6 s on 4 vCPUs (Intel Xeon).", "HSE06 single point (7 atoms, 108 k-points, spin-polarised): 51 s on 16 vCPUs (AMD EPYC).", "Together these used 32 vCPU-minutes."]}}